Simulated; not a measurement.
{"formula": "HgCd3Se4", "space_group": "Pmn2_1", "property": "point defect", "of": {"defect": "N on Se's site", "site": ["Se", "2a", 0, 0.8311, 0.1261]}, "method": {"name": "HSE06 supercell at one k-point, with the atoms held where r²SCAN+rVV10 left them after a search in PBEsol, and corrected for its size", "program": "VASP 6.6.1, with our DFT code for the band gap and the permittivities, and pydefect 0.10.1 for the correction"}, "notes": ["Charges from +3 to −1 were calculated, in a supercell of 48 atoms whose images lie 10.3 Å apart. There, at one mean-value k-point, away from Γ, VASP relaxed 18 defect structures with PBEsol, and then, with r²SCAN+rVV10, the best at each charge that the defect held. A relaxation stops, often at its first step in the second functional, once it is predicted to gain under 4 meV more in the first or 8 meV in the second, and that gain is counted. One that runs out of steps may have up to 50 meV left. The size correction (after Kumagai and Oba) uses a static permittivity of 11.6 to 12.4 by axis. Of three sites it is on the one that is lowest at a charge of −1, by 0.01 and 0.01 eV in PBEsol. Its other charges were started only there, and on another site its levels may differ.", "The remaining notes are on the crystal's structure and ground state.", "Without spin–orbit coupling, a narrow gap in r²SCAN+rVV10 of a compound of Sb, Te, Hg or Tl can be too wide as well as too narrow.", "With spin–orbit coupling a gap in r²SCAN+rVV10 is usually too narrow, so it needn't be nearer the real one than the gap without."], "caution": "Some of these results are doubtful; see the notes after them.", "values": {"host_band_gap_eV": 1.14, "stable_charges": null, "transition_levels": [{"charges": "+2/-1", "above_valence_band_eV": null, "below_conduction_band_eV": null}]}, "structure": {"cell": {"a": 8.643, "b": 7.488, "c": 7.061}, "sites": [["Hg", "2a", 0, 0.1661, 0], ["Cd", "2a", 0, 0.8335, 0.5008], ["Cd", "4b", 0.25, 0.6665, 0.0006], ["Se", "2a", 0, 0.1665, 0.6222], ["Se", "2a", 0, 0.8311, 0.1261], ["Se", "4b", 0.2485, 0.6658, 0.626]], "relaxed_in": "r²SCAN+rVV10", "starting_structure": "a calculated one from the Alexandria database"}, "ground_state": {"method": "r²SCAN+rVV10", "program": "our DFT code", "energy_above_hull_meV_per_atom": 11, "magnetic_order": "none"}, "notes_on_the_results": {"notes": ["VASP then ran HSE06 on four of the defect's structures and on the perfect cell, with the atoms held. Those are the states that were stable in r²SCAN or might become so, and the hybrid hasn't tested any other charge. The valence-band top is the perfect cell's highest level, moved by r²SCAN's step from its k-point to the true top, and the gap of 1.1 eV is HSE06's by our DFT code. These values leave out spin–orbit coupling, which narrows the ground state's gap by 0.11 eV.", "The study in r²SCAN has these doubts. The closed shell at a charge of +1 came out unstable beside a stable open one, from whose structure it wasn't started. So a lower form or spin of it may have been missed, and its energy and levels aren't settled. The hybrid ran only on its structures, so a level beside a charge of +1 isn't settled here either.", "As the Fermi level rises through the gap, the defect's charge seems to go from +2 to −1. (+2/−1) isn't settled, and came out 0.25 eV above the valence-band top and 0.89 eV below the conduction-band bottom. It takes more than one electron at once (negative U), and there the charge +1 lies 0.86 eV higher and 0 lies 0.20 eV higher by a hydrogen-like estimate.", "Counting from the valence-band top, the study from r²SCAN+rVV10's energies, in the same gap, has (+2/−1) at 0.06 eV. Not all of that study's levels are settled.", "At a charge of −1, it has 1 Hg at 2.17 Å and 3 Cd at 2.19 Å, where Se had 3 Cd at 2.64 Å and 1 Hg at 2.66 Å. At a charge of +2, with one unpaired electron and 80% of the atoms' spin on one N, it has 1 Se at 1.84 Å and 2 Cd at 2.16 to 2.30 Å, where Se had 3 Cd at 2.64 Å and 1 Hg at 2.66 Å (of which 1 Hg is now 5.13 Å away and 1 Cd is now 5.06 Å away), and lies 2.4 Å off the site, and 2 Cd atoms have moved 0.6 to 0.7 Å off their sites.", "At a charge of +3 at least one starting structure didn't settle, or rearranged the whole cell, and is left out. That near the valence-band top, and at so high a charge, (+2/−1) may not lie in the gap at all, given the error of the correction for the cell's size.", "At a charge of +2 it has moved so far that it is really an interstitial beside a vacancy. Only the nearest neighbours are listed, so longer bonds may be left out.", "Another form of this crystal is 1 meV per atom lower, so this one may be unstable to a distortion that this supercell can't hold.", "The remaining notes are on the crystal's structure and ground state.", "The ground state's band edges weren't searched for again with spin–orbit coupling, so its gap with that may be too wide."], "on_the_method": {"known_error": "Only two deep acceptors' levels were checked, which were 0.06 and 0.13 eV deeper than measured."}}, "run_times": {"this_property": ["Our DFT code, r²SCAN single point, 2 runs (16 atoms): 14 s (24 k-points) and 29 s (96 k-points) on 4 vCPUs (AMD EPYC).", "Our DFT code, r²SCAN single point with band energies (16 atoms, 54 k-points, bands at 90 k-points): 44 s on 16 vCPUs (AMD EPYC).", "Our DFT code, r²SCAN single point with band energies (16 atoms, 54 k-points, bands at 4 k-points): 20 s on 4 vCPUs (AMD EPYC).", "Our DFT code, HSE06 single point (16 atoms, 36 k-points): 2.6 min on 32 vCPUs (AMD EPYC).", "Our DFT code, r²SCAN single point with band energies (16 atoms, 54 k-points, bands at 4 k-points): 40 s on 4 vCPUs (AMD EPYC).", "Our DFT code, r²SCAN DFPT Γ-point phonons, permittivity and Born charges with their ground state (16 atoms, 96 k-points, further k-points of its own for the field's response): 5.3 min on 16 vCPUs (AMD EPYC).", "pydefect, finite-size charge corrections, 23 runs: 2 to 3 s each on 4 vCPUs (AMD EPYC), summing to 53 s.", "Its runs, timed or not, include those on the perfect crystal, and the semilocal search for the defect's structures."]}}